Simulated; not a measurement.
{"formula": "Ba2Mg3GaSn4", "space_group": "P-4m2", "property": "relaxed structure and formation energy", "method": {"name": "r²SCAN", "program": "dft", "known_error": "On alloys and other crystals with few anions or none in our tests, it missed measured formation enthalpies by 0.05 eV per atom and volumes by 1.5% on average. Its competing phases and elements may have used any of our builds. Put on one zero, their energies agreed within 0.13 meV per atom in nine of ten, but about one magnetic run in fifty ended in another state."}, "notes": ["A learned potential took the relaxation's first steps, and DFT finished it. No distortion of lower symmetry was looked for, except any that an order of spins or orbitals brings, so the crystal may be unstable against one.", "The values with spin–orbit coupling rest on a further run, with no atom moved. All the others leave it out.", "The hull is built from a list of measured and predicted phases of these elements, in the same method. Most of those were relaxed by a learned potential and then loosely by DFT, which in a few left the potential's cell as it was.", "The states at the Fermi level are averaged over about 0.1 eV.", "A label such as Mg1 counts that element's sites, in the structure's order.", "Our list of phases has no other structure of this formula, so none was compared.", "r²SCAN puts grey tin, the reference for Sn, about 0.1 eV per atom too far below white tin, the metal (against the real difference in Mehl et al., arXiv:2010.07168). So a metal's formation energy can be about 0.1 eV too high for each Sn atom, as our fit to measured intermetallics also finds, with a wide scatter. That changes its energy above the hull only where elemental Sn is a competing phase."], "values": {"formation_energy_eV_per_atom": -0.509, "energy_above_hull_meV_per_atom": 41, "cohesive_energy_eV_per_atom": 3.02, "band_gap_eV": 0.0, "states_at_fermi_level_per_eV_per_atom": 0.25, "unenhanced_sommerfeld_coefficient_mJ_per_K2_per_mol_of_atoms": 0.58, "density_g_per_cm3": 5.14, "volume_Å3_per_atom": 28.81, "magnetic_order": "none", "formation_energy_with_spin_orbit_eV_per_atom": -0.511, "band_gap_with_spin_orbit_eV": 0.0, "states_at_fermi_level_with_spin_orbit_per_eV_per_atom": 0.23, "dimensions_of_bonding": 3, "is_polar": false, "nearest_neighbours_Å": {"Mg–Sn": 2.82, "Ga–Sn": 2.9, "Ba–Sn": 3.77}, "neighbours": {"Ba": "8 Sn (4 at 3.77 and 4 at 3.87 Å), 6 Mg (4 at 3.77 and 2 at 3.82 Å) and 2 Ga at 3.82 Å [1 more Sn at 4.43 Å]", "Mg1": "4 Sn at 2.90 Å, 4 Ga at 3.50 Å and 4 Ba at 3.82 Å", "Mg2": "5 Sn (1 at 2.82 and 4 at 2.92 Å) and 4 Ba at 3.77 Å", "Ga": "4 Sn at 2.90 Å, 4 Mg at 3.50 Å and 4 Ba at 3.82 Å", "Sn1 and Sn2": "4 Mg at 2.92 Å, 4 Sn at 3.50 Å and 4 Ba at 3.87 Å [distorted cuboctahedron]", "Sn3": "3 Mg (1 at 2.82 and 2 at 2.90 Å), 2 Ga at 2.90 Å and 4 Ba at 3.77 Å [1 more Ba at 4.43 Å]"}, "lowest_mixture_of_other_formulas": [{"formula": "BaMg4Sn3", "space_group": "P4/mmm", "share_of_atoms": 0.4, "formation_energy_eV_per_atom": -0.464, "structure_is_by_analogy": true}, {"formula": "BaMg2Sn2", "space_group": "P4/nmm", "share_of_atoms": 0.25, "formation_energy_eV_per_atom": -0.578, "structure_is_from": "the Materials Project"}, {"formula": "BaSn2", "space_group": "P-3m1", "share_of_atoms": 0.225, "formation_energy_eV_per_atom": -0.696, "structure_is_from": "the Materials Project"}, {"formula": "BaGa4", "space_group": "I4/mmm", "share_of_atoms": 0.125, "formation_energy_eV_per_atom": -0.509, "structure_is_from": "the Materials Project"}], "energy_above_that_mixture_meV_per_atom": 41}, "structure": {"cell": {"a": 4.944, "c": 11.789}, "sites": [["Ba", "2g", 0, 0.5, 0.2473], ["Mg", "1a", 0, 0, 0], ["Mg", "2g", 0, 0.5, 0.6321], ["Ga", "1b", 0.5, 0.5, 0], ["Sn", "1c", 0.5, 0.5, 0.5], ["Sn", "1d", 0, 0, 0.5], ["Sn", "2g", 0, 0.5, 0.8718]], "relaxed_in": "r²SCAN", "before_relaxation": {"source": "a calculated one from the Alexandria database", "space_group": "P-4m2", "cell": {"a": 4.961, "c": 11.931}, "sites": [["Ba", "2g", 0, 0.5, 0.2467], ["Mg", "1a", 0, 0, 0], ["Mg", "2g", 0, 0.5, 0.634], ["Ga", "1b", 0.5, 0.5, 0], ["Sn", "1c", 0.5, 0.5, 0.5], ["Sn", "1d", 0, 0, 0.5], ["Sn", "2g", 0, 0.5, 0.8717]]}}, "notes_on_the_results": {"notes": ["The formation energy is relative to bcc Ba, hcp Mg, α-Ga and grey Sn.", "No moments survive from a start with parallel spins."]}, "run_times": {"relaxation_and_ground_state": ["The learned potential PET-MAD, first guess at the structure, which DFT may not use (10 atoms): 12 s on 4 vCPUs (Intel Xeon).", "r²SCAN single point, 4 runs (10 atoms): from 10 s (100 k-points, light settings) to 23 s (294 k-points) on 4 vCPUs (AMD EPYC), summing to 65 s.", "r²SCAN relaxation (10 atoms, 128 k-points, 5 steps): 11 s on 16 vCPUs (AMD EPYC).", "r²SCAN single point with band energies (10 atoms, 192 k-points, bands at 102 k-points): 21 s on 16 vCPUs (AMD EPYC).", "r²SCAN single point with density of states (10 atoms, 72 k-points, 576-point k-mesh for the density of states): 22 s on 4 vCPUs (AMD EPYC).", "r²SCAN+SOC single point with density of states (10 atoms, 72 k-points, 576-point k-mesh for the density of states): 29 s on 16 vCPUs (AMD EPYC).", "Together these used 23 vCPU-minutes."]}}